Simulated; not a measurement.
{"formula": "BaNi4As3", "space_group": "P4/mmm", "property": "orbital make-up of the electronic states", "method": {"name": "r²SCAN, with Löwdin's projections of the states", "program": "our DFT code", "known_error": "In our tests on 61 crystals, our DFT code and VASP agreed within 0.05 eV on a centre and 1 point on a share nine times in ten, but another choice of orbitals often changes a share by 10 to 60% of itself, and typically moves a centre by 0.1 eV, or by 0.3 for an early metal's d and 0.7 for a metal's p."}, "notes": ["Our DFT code projects the states on free atoms' orbitals, made orthogonal by Löwdin's method, and our own script averages over energy, so counts and shares are approximate.", "A shell's centre is the mean energy of the middle 80% of its filled states, over all its element's atoms, and its marks are the means around their 10% and 90% points. Its count includes its share of the bonds, so a formally empty shell has one too.", "Energies are from the Fermi level, and states are counted down to −12 eV, or −17 for Ba 5p, As 4s and As 4p. A shell may have gaps between its marks, so its centre is a mean and needn't be a level. Weight in a distant band can pull a mark far out, and the centre too.", "Densities of states are of both spins, and are converged to about 5%, except beside narrow peaks and in dips. Those at the Fermi level are averaged over about 0.1 eV, so beside a steep edge they take in its tail.", "The rest of the states lies in shells that aren't named, such as most elements' outer s, or in no orbital, as between the atoms. Most metals' empty p shells aren't projected on, so their neighbours' counts and shares take in part of that weight.", "The empty d shell of Ba is projected on for the shares, and not for the counts.", "The d shell of Ba is wide enough to take in part of the neighbours' states, so its weight at the Fermi level can be too high.", "These states are calculated without spin–orbit coupling, which would split Ba 5p."], "values": {"filled_shells": {"Ba 5p": {"electrons_per_atom": 6.0, "centre_eV": -14.03, "lower_mark_eV": -14.6, "upper_mark_eV": -13.0}, "Ni 3d": {"electrons_per_atom": 8.9, "centre_eV": -2.13, "lower_mark_eV": -4.0, "upper_mark_eV": -0.8}, "As 4s": {"electrons_per_atom": 1.7, "centre_eV": -11.85, "lower_mark_eV": -13.3, "upper_mark_eV": -7.8}, "As 4p": {"electrons_per_atom": 4.1, "centre_eV": -4.09, "lower_mark_eV": -6.2, "upper_mark_eV": -1.1}}, "states_at_the_fermi_level_per_eV_per_atom": 0.61, "mean_states_per_eV_per_atom_in_ranges_from_the_fermi_level": {"−1.5 to 0 eV": 0.94, "−0.3 to 0 eV": 0.74, "0 to 0.3 eV": 0.6, "0 to 1.5 eV": 0.51}, "shares_at_the_fermi_level_percent": {"Ni 3d": 60, "As 4p": 27, "Ba 5d": 5, "As 4s": 2, "the rest": 6}, "states_at_the_fermi_level_per_eV_per_atom_of_its_element": {"Ba 5d": 0.25, "Ni 3d": 0.74, "As 4s": 0.028, "As 4p": 0.43}}, "structure": {"cell": {"a": 3.882, "c": 9.256}, "sites": [["Ba", "1a", 0, 0, 0], ["Ni", "4i", 0, 0.5, 0.3541], ["As", "1b", 0, 0, 0.5], ["As", "2h", 0.5, 0.5, 0.2148]], "relaxed_in": "r²SCAN", "starting_structure": "a calculated one from the Alexandria database"}, "ground_state": {"method": "r²SCAN", "program": "our DFT code", "energy_above_hull_meV_per_atom": 53, "magnetic_order": "none"}, "notes_on_the_results": {"notes": ["Within 1.5 eV of the Fermi level the density of states, per eV and atom and averaged over about 0.1 eV, is highest (2.54) at the lower end of that range. Within 1.5 eV of the Fermi level it is lowest (0.28) at the upper end of that range."]}, "run_times": {"this_property": ["Our DFT code, r²SCAN single point with density of states, 2 runs (8 atoms, 324 k-points, 2,023-point k-mesh for the density of states): 32 to 47 s each on 4 vCPUs (AMD EPYC).", "Of these, the runs added for the analysis of the shells (methods run: r²SCAN) used 3.1 vCPU-minutes.", "Of these, the runs added for the analysis of the Fermi level (methods run: r²SCAN) used 2.1 vCPU-minutes.", "A calculation may also rest on runs that weren't added for it."]}}